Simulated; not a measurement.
{"formula": "Nb2CAs", "space_group": "P6_3/mmc", "property": "sound speeds, the Debye temperature, and rough estimates of the thermal conductivity", "method": {"name": "Christoffel's equation for sound, starting from the crystal as relaxed in revPBE+D3", "program": "dft", "run_in": "revPBE+D3", "by_quantity": ["Debye temperature, longitudinal speed of sound, transverse speed of sound: revPBE+D3, from the elastic constants"], "in_general": "The elastic constants, from strained cells in the ground state's own method, give the speeds and the Debye temperature. Cahill's model gives the conductivity of a glass, and Slack's formula a rough one for the crystal, with no scattering calculated and the anharmonicity guessed from Poisson's ratio. In our test on 51 measured crystals, with r²SCAN's elastic constants, Slack's was typically off by a factor of 2.6, either way. The ground state's own program gives the stresses. Our own scripts fit the elastic constants to them, and apply the published formulas."}, "values": {"longitudinal_sound_speed_of_a_polycrystal_in_km/s": 7.06, "shear_sound_speed_of_a_polycrystal_in_km/s": 4.05, "Debye_mean_of_the_sound_speeds_in_km/s": 4.46, "highest_sound_speed_in_any_direction_in_km/s": 7.61, "lowest_sound_speed_in_any_direction_in_km/s": 3.27, "acoustic_impedance_of_a_polycrystal_in_MRayl": 58.1, "Debye_temperature_from_the_elastic_constants_in_K": 554, "least_lattice_thermal_conductivity_at_300_K_by_Cahill's_model_in_W/(m_K)": 1.2, "lattice_thermal_conductivity_at_300_K_by_Slack's_formula_in_W/(m_K)": null}, "structure": {"cell": {"a": 3.272, "c": 11.866}, "sites": [["Nb", "4f", "1/3", "2/3", 0.5952], ["C", "2a", 0, 0, 0], ["As", "2c", "1/3", "2/3", 0.25]], "relaxed_in": "revPBE+D3", "starting_structure": "a calculated one from the Materials Project"}, "notes_on_the_results": {"notes": ["Sound, from the elastic constants by the DFT code's revPBE+D3: in a polycrystal 7.06 km/s lengthwise and 4.05 in shear, from a bulk modulus of 229 GPa, a shear modulus of 135 GPa and a density of 8.23 g/cm³. Its acoustic impedance is 58.1 MRayl.", "The three waves' speeds in km/s are 6.63, 4.92 and 3.86 along a; 6.68, 4.92 and 4.92 along c. Over all directions they range from 3.27 to 7.61.", "Debye temperature: 554 K, from a mean speed of 4.46 km/s, which is over the single crystal's directions and weights the slowest waves most.", "Cahill's model gives 1.20 W/(m K) at 300 K for the conductivity that its lattice would have as a glass, which is roughly the least that it could have.", "In revPBE+D3 it is a metal, whose electrons carry and scatter heat, so Slack's estimate is left out."]}, "run_times": {"this_calculation": ["revPBE+D3 relaxation in a fixed cell for the elastic constants, 4 runs (8 atoms, 2,646 k-points): from 9 s (3 steps) to 43 s (5 steps) on 16 vCPUs, summing to 1.7 min."]}}